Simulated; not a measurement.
{"series": "Si2H6* + Cl* → SiH3SiH2* + HCl* on IrSi(011)", "what_changes": "the layer that covers the face", "about": "These values are gathered from the members' own records, and the series may have further members that aren't given here. A pair of members is compared in the methods that have both. The methods disagree on it if two put it in opposite orders, each by more than any stated margin, and it's otherwise too close to tell if one is within that margin. Signs are counted likewise. A percentage is null where the mean size is within the margin. Agreement between methods doesn't show that they're right.", "quantities": [{"quantity": "the top above the reactants, in eV", "methods_and_checks": ["Plane-wave PAW DFT. rev-vdW-DF2 made the structures and vibrations, from starts that learned potentials proposed, and r²SCAN+rVV10, optB88-vdW and RPBE are single points on those structures. optB88-vdW is close kin to rev-vdW-DF2, so their agreement shows little. RPBE has no dispersion, so it binds large fragments too weakly, to the slab and to each other. A star marks what is adsorbed. Energies are electronic, with no zero-point energy unless they say so. PET-MAD ran with D3 dispersion. A covered cell keeps its whole layer, and no barrier to getting through that is counted. Against 15 barriers of small molecules on Ru, Rh, Ir and NiAl, derived from measurements (three are those of functionals that match molecular beams, one of them RPBE), the mean absolute error was 0.41 eV (46% of the mean size) in rev-vdW-DF2, 0.50 (55%) in r²SCAN+rVV10, 0.35 (39%) in optB88-vdW and 0.16 (18%) in RPBE. On average rev-vdW-DF2 put the 7 from the gas 0.56 eV (77%) too low, the 5 splittings on the surface 0.29 eV (31%) too low and the 3 recombinations 0.28 eV (22%) too high. In rev-vdW-DF2, 29 differences between them of over 0.2 eV (0.87 on average) were 58% off, and 86% had the right sign. So rev-vdW-DF2 missed our pass mark (0.2 eV and 25%, with differences under 50% off and 85% right in sign). RPBE met it. Trends between faces are barely tested. No measured case had a halogen, a precursor or a large ligand, or was on Mo or a silicide. That check is of clean faces. Among spectators only two values were checked, water's binding among O on Ru and CO's barrier to burning among O on Rh (with 0.44 of a layer, against the measured 0.5), and the mean absolute error was 0.18 eV (20% of the mean size) in rev-vdW-DF2, 0.33 (37%) in r²SCAN+rVV10, 0.18 (21%) in optB88-vdW and 0.27 (30%) in RPBE. These are too few for a pass."], "members": [{"member": "none", "rev-vdW-DF2": 1.23, "r²SCAN+rVV10": 1.25, "optB88-vdW": 1.34, "RPBE": 1.25}, {"member": "Cl*, 14 in the cell, or 8.9 a nm²", "note": "Its own record lists doubts.", "rev-vdW-DF2": 1.38, "r²SCAN+rVV10": 1.44, "optB88-vdW": 1.5, "RPBE": 2.16}], "agreement": {"margin": 0.05, "all methods but RPBE": {"on_each_member's_sign": {"agree": 2, "disagree": 0}, "on_each_pair's_order": {"agree": 1, "disagree": 0}}, "all methods": {"on_each_member's_sign": {"agree": 2, "disagree": 0}, "on_each_pair's_order": {"agree": 1, "disagree": 0}}, "r²SCAN+rVV10 against rev-vdW-DF2": {"on_each_member's_sign": {"agree": 2, "disagree": 0}, "on_each_pair's_order": {"agree": 1, "disagree": 0}, "mean_difference": 0.04, "mean_absolute_difference_as_percent_of_the_mean_size": 3.1, "mean_absolute_difference_in_changes_between_members_as_percent_of_their_mean_size": 26.7}, "optB88-vdW against rev-vdW-DF2": {"on_each_member's_sign": {"agree": 2, "disagree": 0}, "on_each_pair's_order": {"agree": 1, "disagree": 0}, "mean_difference": 0.115, "mean_absolute_difference_as_percent_of_the_mean_size": 8.8, "mean_absolute_difference_in_changes_between_members_as_percent_of_their_mean_size": 6.7}, "RPBE against rev-vdW-DF2": {"on_each_member's_sign": {"agree": 2, "disagree": 0}, "on_each_pair's_order": {"agree": 1, "disagree": 0}, "mean_difference": 0.4, "mean_absolute_difference_as_percent_of_the_mean_size": 30.7, "mean_absolute_difference_in_changes_between_members_as_percent_of_their_mean_size": 506.7}}}]}